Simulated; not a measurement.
{"formula": "Ba6Sr5Ca", "space_group": "Immm", "property": "relaxed structure and formation energy", "method": {"name": "r²SCAN", "program": "dft", "known_error": "On alloys and other crystals with few anions or none in our tests, it missed measured formation enthalpies by 0.05 eV per atom and volumes by 1.5% on average. Its competing phases and elements may have used any of our builds. Put on one zero, their energies agreed within 0.13 meV per atom in nine of ten, but about one magnetic run in fifty ended in another state."}, "notes": ["A learned potential took the relaxation's first steps, and DFT finished it. No distortion of lower symmetry was looked for, except any that an order of spins or orbitals brings, so the crystal may be unstable against one.", "The hull is built from a list of measured and predicted phases of these elements, in the same method. Most of those were relaxed by a learned potential and then loosely by DFT, which in a few left the potential's cell as it was.", "The states at the Fermi level are averaged over about 0.1 eV.", "A label such as Ba1 counts that element's sites, in the structure's order.", "The formation energy is relative to bcc Ba, fcc Sr (ferromagnetic in r²SCAN, unlike the real metal; the moments lower that metal by about 8 meV per Sr atom) and fcc Ca.", "Our list of phases has no other structure of this formula, so none was compared."], "caution": "Some of these results are doubtful; see the notes after them.", "structure": {"cell": {"a": 6.974, "b": 9.933, "c": 21.011}, "sites": [["Ba", "4g", 0, 0.2561, 0], ["Ba", "8l", 0, 0.2469, 0.3363], ["Sr", "2b", 0, 0.5, 0.5], ["Sr", "4i", 0, 0, 0.1669], ["Sr", "4j", 0.5, 0, 0.3307], ["Ca", "2c", 0.5, 0.5, 0]], "relaxed_in": "r²SCAN", "before_relaxation": {"source": "a calculated one from the Alexandria database", "space_group": "Immm", "cell": {"a": 6.892, "b": 9.745, "c": 20.655}, "sites": [["Ba", "4g", 0, 0.257, 0], ["Ba", "8l", 0, 0.2466, 0.3355], ["Sr", "2b", 0, 0.5, 0.5], ["Sr", "4i", 0, 0, 0.1664], ["Sr", "4j", 0.5, 0, 0.3311], ["Ca", "2c", 0.5, 0.5, 0]]}}, "values": {"formation_energy_eV_per_atom": -0.015, "energy_above_hull_meV_per_atom": 2, "cohesive_energy_eV_per_atom": 1.96, "band_gap_eV": 0.0, "states_at_fermi_level_per_eV_per_atom": 0.56, "unenhanced_sommerfeld_coefficient_mJ_per_K2_per_mol_of_atoms": 1.32, "density_g_per_cm3": 2.97, "volume_Å3_per_atom": 60.65, "magnetic_order": "ferromagnetic", "kind_of_order_is_decided_in_this_method": false, "net_moment_μB_per_formula_unit": 0.48, "dimensions_of_bonding": 3, "is_polar": false, "nearest_neighbours_Å": {"Ba–Ca": 4.22, "Ba–Sr": 4.26}, "neighbours": {"Ba1": "2 Ca at 4.25 Å, 6 Sr (2 at 4.30, 2 at 4.32 and 2 at 4.33 Å) and 6 Ba (1 at 4.84, 4 at 4.90 and 1 at 5.09 Å)", "Ba2": "1 Ca at 4.22 Å, 7 Sr (3 at 4.26, 2 at 4.30 and 2 at 4.32 Å) and 6 Ba (3 at 4.90 and 3 at 5.03 Å)", "Sr1": "8 Ba (4 at 4.26 and 4 at 4.32 Å)", "Sr2": "8 Ba (4 at 4.30, 2 at 4.32 and 2 at 4.33 Å)", "Sr3": "8 Ba (4 at 4.26, 2 at 4.30 and 2 at 4.32 Å)", "Ca": "8 Ba (4 at 4.22 and 4 at 4.25 Å) [cube]"}, "lowest_mixture_of_other_formulas": [{"formula": "BaSr", "space_group": "C2/m", "share_of_atoms": 0.409, "formation_energy_eV_per_atom": -0.016, "structure_is_by_analogy": true}, {"formula": "Ba13Sr2", "space_group": "P-1", "share_of_atoms": 0.341, "formation_energy_eV_per_atom": -0.022, "structure_is_from": "Alexandria"}, {"formula": "Sr2Ca", "space_group": "P-3m1", "share_of_atoms": 0.25, "formation_energy_eV_per_atom": -0.01, "structure_is_from": "our own calculations"}], "energy_above_that_mixture_meV_per_atom": 2}, "notes_on_the_results": {"notes": ["The relaxed crystal is itself among the listed phases, one from Alexandria.", "The magnetic order is undecided, since no order with opposed spins was tried. DFT often gives a metal weak moments that the real one lacks, so this one's may not be real."]}, "run_times": {"relaxation_and_ground_state": ["The learned potential PET-MAD, first guess at the structure, which DFT may not use (12 atoms): 11 s on 4 vCPUs (Intel Xeon).", "r²SCAN single point, 4 runs (12 atoms): from 13 s (48 k-points, light settings) to 2.0 min (48 k-points, spin-polarised, light settings) on 4 vCPUs (AMD EPYC), summing to 3.6 min.", "r²SCAN relaxation, 4 runs (12 atoms): from 17 s (72 k-points, 4 steps) to 56 s (72 k-points, spin-polarised, 5 steps) on 16 vCPUs (AMD EPYC), summing to 2.5 min.", "r²SCAN single point with band energies (12 atoms, 135 k-points, bands at 78 k-points, spin-polarised): 78 s on 16 vCPUs (AMD EPYC).", "Together these used 76 vCPU-minutes."]}}